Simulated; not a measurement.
{"formula": "TlHgCdCl5", "space_group": "C2/c", "property": "Bader charges", "method": {"name": "r²SCAN+rVV10, with Bader's analysis of the density", "program": "our DFT code", "known_error": "In our tests on over 100 crystals, our DFT code's and VASP's mean charges of an element differed by 0.01 e in the median, and by about 0.3 e at most, in perchlorates, where our DFT code's match a calculation with all the electrons."}, "notes": ["Sites are numbered by element in the order of the structure's list, and are given only where an element's atoms differ by 0.05 e or more.", "A Bader charge is not an oxidation state: in a salt it's usually smaller, and in an alloy it also counts how the atoms share the space.", "Our own script averages the atoms' charges, and gives any maximum of the density on a bond between two like atoms of a non-metal or metalloid to those atoms.", "The values leave out spin–orbit coupling.", "The remaining notes are on the crystal's structure and ground state.", "Without spin–orbit coupling, the gap in r²SCAN+rVV10 of a halide of Tl or Pb is typically about 10% too narrow."], "structure": {"cell": {"a": 8.597, "b": 11.775, "c": 9.39, "beta": 109.31}, "sites": [["Tl", "4e", 0, 0.3447, 0.25], ["Hg", "4e", 0, 0.6693, 0.25], ["Cd", "4a", 0, 0, 0], ["Cl", "4e", 0, 0.0829, 0.25], ["Cl", "8f", 0.1223, 0.2015, 0.6002], ["Cl", "8f", 0.1908, 0.4331, 0.9724]], "relaxed_in": "r²SCAN+rVV10", "starting_structure": "a calculated one from the Alexandria database"}, "values": {"mean_charges_e": {"Tl": 0.78, "Hg": 0.9, "Cd": 1.24, "Cl": -0.58}, "charges_of_unlike_sites_e": {"Cl1": -0.63, "Cl2": -0.58, "Cl3": -0.57}, "mean_basin_volumes_Å3": {"Tl": 31.4, "Hg": 24.6, "Cd": 16.0, "Cl": 30.5}}, "ground_state": {"method": "r²SCAN+rVV10", "program": "our DFT code", "energy_above_hull_meV_per_atom": 55, "magnetic_order": "none"}, "run_times": {"this_property": ["Our DFT code, r²SCAN+rVV10 single point with Bader charges (16 atoms, 100 k-points): 19 s on 16 vCPUs (Intel Xeon)."]}}